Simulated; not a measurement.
{"series": "Core levels after a step on hydroxylated β-Ga₂O₃(010), with 5.8 terminal OH and 5.8 bridging OH per nm²: first GaL₃ binds at O–H and loses L as HL; and in this step N₂O puts one oxygen into the grafted atom's bond to L", "what_changes": "the ligand L", "about": "These values are gathered from the members' own records, and the series may have further members that aren't given here. A pair of members is compared in the methods that have both. The methods disagree on it if two put it in opposite orders, each by more than any stated margin, and it's otherwise too close to tell if one is within that margin. Signs are counted likewise. A percentage is null where the mean size is within the margin. Agreement between methods doesn't show that they're right.", "quantities": [{"quantity": "Ga 2p3/2 binding energy from the clean face's vacuum level, in eV", "methods_and_checks": ["Plane-wave PAW DFT in VASP 6.6.1, as the difference of total energies with and without a core hole, corrected on a surface for the hole's periodic images. Each functional takes the same structure, which r²SCAN+rVV10 in our DFT code relaxed, mostly from a learned potential's proposal. Each element's binding energies are tied to one measured line, so the functionals' agreement on their size shows little, and it's their changes between members that test them. The runs have a frozen core, and on our test molecules r²SCAN's 2p shifts of Al, Si, P and S were on average 6 to 7% larger than all-electron PySCF's, by up to 0.6 eV, and some metals' were off by as large a share or more. A small shift whose initial- and final-state parts nearly cancel can be off by a larger one. A member with unlike atoms of an element gives the sort that its note names. Unless the quantity names an element, that atom can be of another element from one member to the next, as the one that binds comes first. Outside metals each face has its own zero, its vacuum level, so a change of binding energy between faces includes that of their potentials, and spectra wouldn't show it as it stands. Members can differ in their site and coverage, and their own records have the known errors."], "members": [{"member": "Et", "note": "2p3/2 of Ga in C4H10GaO, bonded to O and C, and to 2 O of the surface; its sort is unchecked against measurements", "r²SCAN": 1122.92, "HSE06": 1123.03, "PBEsol": 1122.69}, {"member": "Me", "note": "2p3/2 of Ga in C2H6GaO, bonded to O and C, and to 2 O of the surface; its sort is unchecked against measurements", "r²SCAN": 1123.05, "HSE06": 1123.16, "PBEsol": 1122.83}], "agreement": {"margin": 0.1, "all methods": {"on_each_member's_sign": {"agree": 2, "disagree": 0}, "on_each_pair's_order": {"agree": 1, "disagree": 0}}, "HSE06 against r²SCAN": {"on_each_member's_sign": {"agree": 2, "disagree": 0}, "on_each_pair's_order": {"agree": 1, "disagree": 0}, "mean_difference": 0.11, "mean_absolute_difference_as_percent_of_the_mean_size": 0.0, "mean_absolute_difference_in_changes_between_members_as_percent_of_their_mean_size": 0.0}, "PBEsol against r²SCAN": {"on_each_member's_sign": {"agree": 2, "disagree": 0}, "on_each_pair's_order": {"agree": 1, "disagree": 0}, "mean_difference": -0.225, "mean_absolute_difference_as_percent_of_the_mean_size": 0.0, "mean_absolute_difference_in_changes_between_members_as_percent_of_their_mean_size": 7.7}}}, {"quantity": "O 1s binding energy from the clean face's vacuum level, in eV", "methods_and_checks": ["Plane-wave PAW DFT in VASP 6.6.1, as the difference of total energies with and without a core hole, corrected on a surface for the hole's periodic images. Each functional takes the same structure, which r²SCAN+rVV10 in our DFT code relaxed, mostly from a learned potential's proposal. Each element's binding energies are tied to one measured line, so the functionals' agreement on their size shows little, and it's their changes between members that test them. The runs have a frozen core, and on our test molecules r²SCAN's 2p shifts of Al, Si, P and S were on average 6 to 7% larger than all-electron PySCF's, by up to 0.6 eV, and some metals' were off by as large a share or more. A small shift whose initial- and final-state parts nearly cancel can be off by a larger one. A member with unlike atoms of an element gives the sort that its note names. Unless the quantity names an element, that atom can be of another element from one member to the next, as the one that binds comes first. Outside metals each face has its own zero, its vacuum level, so a change of binding energy between faces includes that of their potentials, and spectra wouldn't show it as it stands. Members can differ in their site and coverage, and their own records have the known errors."], "members": [{"member": "Et", "note": "1s of O in C4H10GaO, bonded to C and Ga, and to Ga of the surface; its sort is unchecked against measurements", "r²SCAN": 536.87, "HSE06": 536.88, "PBEsol": 536.93}, {"member": "Me", "note": "1s of O in C2H6GaO, bonded to C and Ga, and to Ga of the surface; its sort is unchecked against measurements", "r²SCAN": 537.1, "HSE06": 537.1, "PBEsol": 537.16}], "agreement": {"margin": 0.1, "all methods": {"on_each_member's_sign": {"agree": 2, "disagree": 0}, "on_each_pair's_order": {"agree": 1, "disagree": 0}}, "HSE06 against r²SCAN": {"on_each_member's_sign": {"agree": 2, "disagree": 0}, "on_each_pair's_order": {"agree": 1, "disagree": 0}, "mean_difference": 0.005, "mean_absolute_difference_as_percent_of_the_mean_size": 0.0, "mean_absolute_difference_in_changes_between_members_as_percent_of_their_mean_size": 4.3}, "PBEsol against r²SCAN": {"on_each_member's_sign": {"agree": 2, "disagree": 0}, "on_each_pair's_order": {"agree": 1, "disagree": 0}, "mean_difference": 0.06, "mean_absolute_difference_as_percent_of_the_mean_size": 0.0, "mean_absolute_difference_in_changes_between_members_as_percent_of_their_mean_size": 0.0}}}, {"quantity": "C 1s binding energy from the clean face's vacuum level, in eV", "methods_and_checks": ["Plane-wave PAW DFT in VASP 6.6.1, as the difference of total energies with and without a core hole, corrected on a surface for the hole's periodic images. Each functional takes the same structure, which r²SCAN+rVV10 in our DFT code relaxed, mostly from a learned potential's proposal. Each element's binding energies are tied to one measured line, so the functionals' agreement on their size shows little, and it's their changes between members that test them. The runs have a frozen core, and on our test molecules r²SCAN's 2p shifts of Al, Si, P and S were on average 6 to 7% larger than all-electron PySCF's, by up to 0.6 eV, and some metals' were off by as large a share or more. A small shift whose initial- and final-state parts nearly cancel can be off by a larger one. A member with unlike atoms of an element gives the sort that its note names. Unless the quantity names an element, that atom can be of another element from one member to the next, as the one that binds comes first. Outside metals each face has its own zero, its vacuum level, so a change of binding energy between faces includes that of their potentials, and spectra wouldn't show it as it stands. Members can differ in their site and coverage, and their own records have the known errors."], "members": [{"member": "Et", "note": "1s of C in C4H10GaO, bonded to 2 H, O and C; its sort is unchecked against measurements", "r²SCAN": 291.33, "HSE06": 291.4, "PBEsol": 291.24}, {"member": "Me", "note": "1s of C in C2H6GaO, bonded to 3 H and O; its sort is unchecked against measurements", "r²SCAN": 291.35, "HSE06": 291.4, "PBEsol": 291.21}], "agreement": {"margin": 0.1, "all methods": {"on_each_member's_sign": {"agree": 2, "disagree": 0}, "on_each_pair's_order": {"agree": 0, "disagree": 0, "too_close_to_tell": 1}}, "HSE06 against r²SCAN": {"on_each_member's_sign": {"agree": 2, "disagree": 0}, "on_each_pair's_order": {"agree": 0, "disagree": 0, "too_close_to_tell": 1}, "mean_difference": 0.06, "mean_absolute_difference_as_percent_of_the_mean_size": 0.0, "mean_absolute_difference_in_changes_between_members_as_percent_of_their_mean_size": null}, "PBEsol against r²SCAN": {"on_each_member's_sign": {"agree": 2, "disagree": 0}, "on_each_pair's_order": {"agree": 0, "disagree": 0, "too_close_to_tell": 1}, "mean_difference": -0.115, "mean_absolute_difference_as_percent_of_the_mean_size": 0.0, "mean_absolute_difference_in_changes_between_members_as_percent_of_their_mean_size": null}}}, {"quantity": "shift from the substrate's own line, of a surface atom that the species has changed, in eV", "methods_and_checks": ["Plane-wave PAW DFT in VASP 6.6.1, as the difference of total energies with and without a core hole, corrected on a surface for the hole's periodic images. Each functional takes the same structure, which r²SCAN+rVV10 in our DFT code relaxed, mostly from a learned potential's proposal. Each element's binding energies are tied to one measured line, so the functionals' agreement on their size shows little, and it's their changes between members that test them. The runs have a frozen core, and on our test molecules r²SCAN's 2p shifts of Al, Si, P and S were on average 6 to 7% larger than all-electron PySCF's, by up to 0.6 eV, and some metals' were off by as large a share or more. A small shift whose initial- and final-state parts nearly cancel can be off by a larger one. A member with unlike atoms of an element gives the sort that its note names. Unless the quantity names an element, that atom can be of another element from one member to the next, as the one that binds comes first. Outside metals each face has its own zero, its vacuum level, so a change of binding energy between faces includes that of their potentials, and spectra wouldn't show it as it stands. Members can differ in their site and coverage, and their own records have the known errors."], "members": [{"member": "Et", "note": "1s of surface O bonded to 2 Ga, and to Ga of the species; its sort is unchecked against measurements", "r²SCAN": 0.46, "HSE06": 0.46, "PBEsol": 0.46}, {"member": "Me", "note": "1s of surface O bonded to 2 Ga, and to Ga of the species; its sort is unchecked against measurements", "r²SCAN": 0.49, "HSE06": 0.49, "PBEsol": 0.49}], "agreement": {"margin": 0.1, "all methods": {"on_each_member's_sign": {"agree": 2, "disagree": 0}, "on_each_pair's_order": {"agree": 0, "disagree": 0, "too_close_to_tell": 1}}, "HSE06 against r²SCAN": {"on_each_member's_sign": {"agree": 2, "disagree": 0}, "on_each_pair's_order": {"agree": 0, "disagree": 0, "too_close_to_tell": 1}, "mean_difference": 0.0, "mean_absolute_difference_as_percent_of_the_mean_size": 0.0, "mean_absolute_difference_in_changes_between_members_as_percent_of_their_mean_size": null}, "PBEsol against r²SCAN": {"on_each_member's_sign": {"agree": 2, "disagree": 0}, "on_each_pair's_order": {"agree": 0, "disagree": 0, "too_close_to_tell": 1}, "mean_difference": 0.0, "mean_absolute_difference_as_percent_of_the_mean_size": 0.0, "mean_absolute_difference_in_changes_between_members_as_percent_of_their_mean_size": null}}}]}